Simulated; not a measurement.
{"formula": "Ba5P5I3", "space_group": "C2/m", "property": "lattice thermal conductivity", "of": {"temperature_K": 300}, "method": {"name": "the phonons' Boltzmann equation by relaxation times, with three-phonon and isotope scattering but none by electrons, and wave-like tunnelling between branches, on forces from r²SCAN+rVV10", "program": "The DFT code and phono3py 4.13, with our own scripts for the force constants", "known_error": "In our tests near 300 K, some in PBEsol, crystals that were too anharmonic for this method or had imaginary modes came out at 0.3 to 4 times the measured value."}, "notes": ["An element's sites are numbered in the order in which the structure lists them.", "The supercells' electrons are smeared by 0.2 eV, which weakens any anomaly that comes from the Fermi surface.", "Wavevectors q are in the reciprocal axes of the conventional cell.", "The values leave out spin–orbit coupling."], "caution": "Some of these results are doubtful; see the notes after them.", "values": {"conductivity_W_per_m_K": null}, "structure": {"cell": {"a": 42.621, "b": 4.548, "c": 9.428, "beta": 92.5}, "sites": [["Ba", "4i", 0.0413, 0, 0.3492], ["Ba", "4i", 0.0594, 0, 0.794], ["Ba", "4i", 0.2604, 0, 0.2243], ["Ba", "4i", 0.3422, 0, 0.9506], ["Ba", "4i", 0.3612, 0, 0.4155], ["P", "4i", 0.1303, 0, 0.8262], ["P", "4i", 0.1797, 0, 0.7835], ["P", "4i", 0.2093, 0, 0.9746], ["P", "4i", 0.436, 0, 0.4415], ["P", "4i", 0.4854, 0, 0.3959], ["I", "4i", 0.1245, 0, 0.2979], ["I", "4i", 0.29, 0, 0.605], ["I", "4i", 0.4494, 0, 0.932]], "relaxed_in": "r²SCAN+rVV10", "starting_structure": "a measured one from the Crystallography Open Database"}, "ground_state": {"method": "r²SCAN+rVV10", "program": "dft", "energy_above_hull_meV_per_atom": 0, "magnetic_order": "none"}, "notes_on_the_results": {"notes": ["The conductivity isn't settled, since the fitted force constants give imaginary phonons, among them one of 3i cm⁻¹ at q = (1/2, 0, −1/12) (in the Brillouin zone of C2/m), moving the atoms mostly along a, with 83% of its kinetic energy on I (73% on I3) and 14% on Ba, which may be the fit's error or a real instability.", "With the imaginary modes simply left out, phono3py gives 0.48 W/(m K) at 300 K, as a mean over directions, with principal values from 0.32 to 0.66. That is by relaxation times and tunnelling, and without four-phonon scattering. It may be far off, and counts as no value. In our test in DFT, five real crystals with modes of up to 110i cm⁻¹ came out at 0.3 to 1.9 times their measured conductivities.", "In r²SCAN+rVV10 the crystal has no gap, or one of under 0.1 eV. Heat that electrons carry, which is most of a good metal's, is left out, and so is their scattering of phonons. In our test, InAs, InSb and black phosphorus, whose calculated gaps are under 0.1 eV, came within 13% of their measured conductivities. Cu, TiC and θ-TaN came within 15% of the lattice's part in published calculations that have that scattering, but W was 4 times as high. Al was about 2 to 3.5 times as high as published even without it. TiN, HfN, TaC and NbC, which were checked for their high values, were 4 to 9 times as high as published lattice parts.", "In its harmonic spectrum, by frozen waves, a mode at Γ or on the zone's boundary is too soft, beside the calculation's noise, to be sure of its frequency or that it's real."]}, "run_times": {"this_property": ["Drawing of randomly displaced supercells: 2 s on 4 vCPUs (AMD EPYC).", "r²SCAN+rVV10 single point, 74 runs: from 18 s (78 atoms, 6 k-points) to 6.4 min (130 atoms, 12 k-points) on 16 vCPUs, summing to 3.2 h.", "phono3py, harmonic phonons, after a fit of force constants to given forces (26 atoms, 270 q-points): 3.9 min on 16 vCPUs (AMD EPYC).", "phono3py, phonon Boltzmann transport by relaxation times with three-phonon scattering, after a fit of force constants to given forces (26 atoms, 270 q-points): 9.1 min on 16 vCPUs (AMD EPYC).", "Together these used 55 vCPU-hours."]}}